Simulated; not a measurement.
{"formula": "La2Ti2O7", "space_group": "P2_1", "property": "relaxed structure and ground state", "method": {"name": "B3LYP", "program": "dft", "in_general": "The crystal is relaxed with density functional theory in a plane-wave PAW code, using B3LYP, a hybrid functional that was fitted to molecules, with a fifth of exact exchange, with spin. DFT starts from a learned potential's guess (PET-MAD or PET-OMat) where that lies near the starting structure, and from the starting structure too where the guess goes far. A few collinear magnetic orders are tried wherever a moment survives, and the relaxation keeps the starting symmetry unless such an order lowers it. All this is at 0 K, for perfectly ordered crystals, without zero-point energy, spin–orbit coupling, a Hubbard U or long-range dispersion forces. Here r²SCAN relaxes each crystal first and searches its magnetic orders. B3LYP then relaxes it again on a coarser k-mesh, and its energy is corrected to the usual mesh by the change that r²SCAN shows between the two. In HSE06, where we tested it, that leaves an error of about 2 meV per atom in an insulator, and up to 20 in a metal. Where both functionals give a crystal no moments and a gap of over 0.15 eV, and r²SCAN shows that the coarser mesh displaces its structure, that is corrected in the same way."}, "structure": {"cell": {"a": 7.766, "b": 5.668, "c": 13.301, "beta": 98.4}, "sites": [["La", "2a", 0.1481, -0.034, 0.0787], ["La", "2a", 0.2279, 0.584, 0.4066], ["La", "2a", 0.2799, 0.0891, 0.6161], ["La", "2a", 0.3499, 0.5, 0.886], ["Ti", "2a", 0.0333, 0.5752, 0.6216], ["Ti", "2a", 0.0745, 0.0222, 0.8223], ["Ti", "2a", 0.4154, 0.5166, 0.174], ["Ti", "2a", 0.4726, 0.077, 0.377], ["O", "2a", 0.0395, 0.3323, 0.5214], ["O", "2a", 0.0281, 0.8915, 0.6845], ["O", "2a", 0.0846, 0.7656, 0.9031], ["O", "2a", 0.1067, 0.3889, 0.7269], ["O", "2a", 0.1206, 0.2408, 0.9295], ["O", "2a", 0.1737, 0.6119, 0.1934], ["O", "2a", 0.2228, 0.0402, 0.3912], ["O", "2a", 0.273, 0.6657, 0.5922], ["O", "2a", 0.3271, 0.0171, 0.8068], ["O", "2a", 0.3847, 0.2476, 0.1083], ["O", "2a", 0.4032, 0.7294, 0.0623], ["O", "2a", 0.4366, 0.3936, 0.3164], ["O", "2a", 0.4718, 0.3323, 0.5225], ["O", "2a", 0.4937, 0.8914, 0.2716]], "relaxed_in": "B3LYP", "starting_structure": "a measured one from the Crystallography Open Database", "before_relaxation": {"space_group": "P2_1", "cell": {"a": 7.8, "b": 5.546, "c": 13.011, "beta": 98.6}, "sites": [["La", "2a", 0.1475, 0, 0.0836], ["La", "2a", 0.2259, 0.587, 0.4007], ["La", "2a", 0.2789, 0.0913, 0.6138], ["La", "2a", 0.3502, 0.5387, 0.8909], ["Ti", "2a", 0.032, 0.5783, 0.6191], ["Ti", "2a", 0.078, 0.0467, 0.8228], ["Ti", "2a", 0.4167, 0.5438, 0.1737], ["Ti", "2a", 0.4729, 0.0815, 0.38], ["O", "2a", 0.03, 0.3173, 0.516], ["O", "2a", 0.033, 0.8813, 0.687], ["O", "2a", 0.089, 0.7873, 0.909], ["O", "2a", 0.098, 0.3723, 0.726], ["O", "2a", 0.121, 0.2633, 0.932], ["O", "2a", 0.175, 0.6203, 0.2], ["O", "2a", 0.224, 0.0423, 0.391], ["O", "2a", 0.275, 0.6433, 0.59], ["O", "2a", 0.327, 0.0183, 0.812], ["O", "2a", 0.387, 0.2723, 0.102], ["O", "2a", 0.401, 0.7523, 0.06], ["O", "2a", 0.441, 0.3863, 0.311], ["O", "2a", 0.479, 0.3153, 0.52], ["O", "2a", 0.483, 0.8783, 0.271]]}}, "values": {"volume_Å3_per_atom": 13.16, "density_g_per_cm3": 5.57, "band_gap_eV": 4.92, "least_direct_gap_eV": 4.93, "magnetic_order": "none"}, "measured": ["Measured at an unlisted temperature: a = 7.800 Å, b = 5.546 Å, c = 13.011 Å and β = 98.60° (Gasperin, Acta Crystallographica B, 1975; COD 1001022). The relaxed volume is 4.1% larger. In the measured cell, the relaxed fractional coordinates put every atom within 0.19 Å of its measured place."], "notes_on_the_results": {"notes": ["Relaxed La₂Ti₂O₇: space group P2_1, 44 atoms in the primitive cell, 13.16 Å³ per atom, 5.57 g/cm³", "Neighbours: La1 has 7 O at 2.42 to 2.58 Å [2 more O at 3.46 to 3.50 Å]. La2 has 10 O at 2.41 to 3.09 Å [2 more O at 3.40 to 3.41 Å]. La3 has 9 O at 2.42 to 2.97 Å [3 more O at 3.21 to 3.28 Å]. La4 has 9 O at 2.44 to 3.11 Å [1 more O at 3.26 Å]. Ti1, Ti2, Ti3 and Ti4 have 6 O (5 at 1.76 to 2.02 and 1 at 2.40 to 2.52 Å) [TiO₆ octahedron, uneven bonds, angles 76 to 104°]. O1 and O13 have 2 Ti (1 at 1.92 to 1.93 and 1 at 2.40 to 2.42 Å) and 3 La at 2.49 to 2.79 Å. O2, O6 and O12 have 2 Ti at 1.96 to 2.01 Å (134 to 147° apart) and 2 La at 2.41 to 2.81 Å. O3, O5 and O11 have 1 Ti at 1.80 to 1.91 Å and 3 La at 2.43 to 2.66 Å. O4 and O14 have 2 Ti (1 at 1.78 and 1 at 2.47 to 2.52 Å) and 2 La at 2.64 to 2.74 Å. O7 and O9 have 2 Ti at 1.98 to 2.00 Å (164 to 167° apart) and 3 La (1 at 2.54 to 2.59 and 2 at 2.93 to 3.11 Å). O8 has 2 Ti at 2.02 Å (143° apart) and 2 La at 2.42 and 2.49 Å. O10 has 1 Ti at 1.76 Å and 2 La at 2.42 and 2.49 Å. The shortest La–Ti distance is 3.36 Å, Ti–Ti 3.65 Å and La–La 3.86 Å.", "Formation energy: −3.657 eV per atom, from double hcp La (space group P6_3/mmc), hcp Ti (space group P6_3/mmc) and O₂ molecules.", "Magnetism: no moments.", "r²SCAN had relaxed the crystal to 12.73 Å³ per atom.", "Band gap (B3LYP): 4.92 eV, indirect, from a point near k = (0, 0.22, 0) to Γ. At their nearest, the two edges' k-points lie 0.25 Å⁻¹ apart. The least direct gap is 4.93 eV, at Γ. On this structure r²SCAN's gap is 3.45 eV, and its least direct gap is 3.46 eV. Here k is in the reciprocal axes of the conventional cell."]}, "run_times": {"this_calculation": ["The learned potential PET-MAD, first guess at the structure, which DFT may not use (44 atoms): 22 s on 4 vCPUs (AMD EPYC).", "r²SCAN single point, 3 runs (44 atoms): from 27 s (18 k-points, spin-polarised) to 40 s (80 k-points) on 16 vCPUs (AMD EPYC), summing to 1.7 min.", "r²SCAN single point (44 atoms, 9 k-points): 14 s on 4 vCPUs (AMD EPYC).", "r²SCAN relaxation (44 atoms, 18 k-points, 7 steps): 21 s on 16 vCPUs (AMD EPYC).", "B3LYP relaxation (44 atoms, 9 k-points, 11 steps): 2.5 min on 16 vCPUs (AMD EPYC).", "r²SCAN single point with band energies, 2 runs (44 atoms, 18 k-points): 16 s (bands at 15 k-points) and 43 s (bands at 72 k-points) on 16 vCPUs (AMD EPYC).", "B3LYP single point with band energies (44 atoms, 12 k-points, bands at 1 k-point): 75 s on 16 vCPUs (AMD EPYC).", "Together these used 1.8 vCPU-hours."]}}